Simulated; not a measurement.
{"formula": "Na3Nd2HoSe6", "space_group": "C2/m", "property": "band gap", "method": {"name": "HSE06, without phonons or spin–orbit coupling", "program": "our DFT code", "known_error": "In our tests on six semiconductors with 4f electrons in the core, HSE06's gap was narrower than the measured one, mostly an edge of absorption, by 0.35 eV on average and by up to 0.6."}, "notes": ["Real 4f levels can lie within the gap, and absorb light below it.", "Coordinates of k are in the reciprocal axes of the conventional cell.", "The remaining notes are on the crystal's structure and ground state.", "Nd and Ho are calculated as trivalent, with their 4f electrons held in the core, so those moments and levels are left out. Their PAW files are pslibrary's, regenerated with an added f projector that was set by agreement with VASP."], "values": {"band_gap_eV": 2.55, "gap_type": "indirect", "valence_top_at": "Γ", "conduction_bottom_at": "zone-boundary point k = (0, 1, 0)", "least_direct_gap_eV": 2.96, "least_direct_gap_at": "zone-boundary point k = (0.5, 0.5, −0.5)"}, "structure": {"cell": {"a": 7.264, "b": 12.582, "c": 7.29, "beta": 109.43}, "sites": [["Na", "2a", 0, 0, 0], ["Na", "4g", 0, 0.332, 0], ["Nd", "4h", 0, 0.1664, 0.5], ["Ho", "2d", 0, 0.5, 0.5], ["Se", "4i", 0.2553, 0, 0.7369], ["Se", "8j", 0.2411, 0.338, 0.7376]], "relaxed_in": "r²SCAN+rVV10", "starting_structure": "a calculated one from the Alexandria database"}, "ground_state": {"method": "r²SCAN+rVV10", "program": "our DFT code", "energy_above_hull_meV_per_atom": 4, "band_gap_eV": 2.11, "magnetic_order_without_4f_moments": "none"}, "run_times": {"this_property": ["Our DFT code, HSE06 single point with band energies (12 atoms, 36 k-points, bands at 4 k-points): 3.2 min on 16 vCPUs (Intel Xeon)."]}}